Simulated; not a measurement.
{"formula": "ZrCo2SiC", "space_group": "Cmcm", "property": "relaxed structure and formation energy", "method": {"name": "r²SCAN", "program": "dft", "known_error": "On magnetic metals in our tests, it missed measured formation enthalpies by 0.08 eV per atom and volumes by 2% on average. Its competing phases and elements may have used any of our builds. Put on one zero, their energies agreed within 0.13 meV per atom in nine of ten, but about one magnetic run in fifty ended in another state."}, "notes": ["A learned potential took the relaxation's first steps, and DFT finished it. No distortion of lower symmetry was looked for, except any that an order of spins or orbitals brings, so the crystal may be unstable against one.", "The hull is built from a list of measured and predicted phases of these elements, in the same method. Most of those were relaxed by a learned potential and then loosely by DFT, which in a few left the potential's cell as it was.", "In our tests the cohesive energies of 22 transition metals missed by 0.4 eV per atom on average, and a compound carries its elements' errors in proportion.", "The states at the Fermi level are averaged over about 0.1 eV.", "Our list of phases has no other structure of this formula, so none was compared.", "r²SCAN puts the magnetic metals Cr, Fe and Co too low in energy beside many of their compounds, so one that has been made can seem unstable, most of all where that element is among its competing phases. In our tests, the formation energies of CoSb, Co₂P, Zr₂Co, HfCo₂, FeGe, FeSi and Cr₃Si lay about 0.1 to 0.2 eV per atom above measured ones, but those of Pt's alloys with Cr or Fe (CrPt₃, FePt, FePt₃ and Fe₃Pt) lay about as far below.", "r²SCAN can give a metal moments that are too large, or that the real one lacks, and can choose the wrong order."], "values": {"formation_energy_eV_per_atom": -0.547, "energy_above_hull_meV_per_atom": 46, "cohesive_energy_eV_per_atom": 6.03, "band_gap_eV": 0.0, "states_at_fermi_level_per_eV_per_atom": 0.29, "unenhanced_sommerfeld_coefficient_mJ_per_K2_per_mol_of_atoms": 0.68, "density_g_per_cm3": 6.88, "volume_Å3_per_atom": 12.02, "magnetic_order": "antiferromagnetic", "kind_of_order_is_decided_in_this_method": true, "net_moment_μB_per_formula_unit": 0.0, "dimensions_of_bonding": 3, "is_polar": false, "nearest_neighbours_Å": {"Co–C": 1.77, "Co–Si": 2.27, "Zr–C": 2.44}, "neighbours": {"Zr": "4 C at 2.44 Å, 3 Si (1 at 2.88 and 2 at 2.93 Å), 10 Co (4 at 2.98, 4 at 3.05 and 2 at 3.32 Å) and 4 Zr (2 at 3.39 and 2 at 3.51 Å)", "Co": "1 C at 1.77 Å, 3 Si (2 at 2.27 and 1 at 2.28 Å), 3 Co (1 at 2.51 and 2 at 2.60 Å) and 4 Zr (2 at 2.98 and 2 at 3.05 Å)", "Si": "6 Co (4 at 2.27 and 2 at 2.28 Å) and 3 Zr (1 at 2.88 and 2 at 2.93 Å)", "C": "2 Co at 1.77 Å (180° apart) and 4 Zr at 2.44 Å [CCo₂Zr₄ octahedron]"}, "shortest_distances_of_other_pairs_Å": {"Si–Si": 3.51}, "lowest_mixture_of_other_formulas": [{"formula": "ZrC", "space_group": "Fm-3m", "share_of_atoms": 0.4, "formation_energy_eV_per_atom": -1.003, "structure_is_from": "the Materials Project"}, {"formula": "Co3Si", "space_group": "Fm-3m", "share_of_atoms": 0.4, "formation_energy_eV_per_atom": -0.24, "structure_is_by_analogy": true}, {"formula": "CoSi", "space_group": "P2_13", "share_of_atoms": 0.2, "formation_energy_eV_per_atom": -0.479, "structure_is_from": "the Materials Project"}], "energy_above_that_mixture_meV_per_atom": 46}, "structure": {"cell": {"a": 3.506, "b": 10.456, "c": 6.558}, "sites": [["Zr", "4c", 0, 0.4591, 0.25], ["Co", "8f", 0, 0.1656, 0.0583], ["Si", "4c", 0, 0.7343, 0.25], ["C", "4a", 0, 0, 0]], "relaxed_in": "r²SCAN", "before_relaxation": {"source": "a calculated one, made by putting other elements into a structure from the Materials Project or the Crystallography Open Database and relaxing it with the learned potential PET-OMat", "space_group": "Cmcm", "cell": {"a": 3.451, "b": 10.573, "c": 6.632}, "sites": [["Zr", "4c", 0, 0.4625, 0.25], ["Co", "8f", 0, 0.1646, 0.0542], ["Si", "4c", 0, 0.7347, 0.25], ["C", "4a", 0, 0, 0]]}}, "notes_on_the_results": {"notes": ["Through its 4 C, Zr shares edges with 4 Zr, and corners with 4 Zr (Zr–C–Zr 180°). That count leaves out Co and Si.", "The formation energy is relative to ω-Zr (lower in r²SCAN than its usual form), ferromagnetic fcc Co (lower in r²SCAN than its usual form), diamond Si and graphite.", "It has no gap, as the valence and conduction bands overlap, by at least 0.24 eV."]}, "run_times": {"relaxation_and_ground_state": ["The learned potential PET-OMat, first guess at the structure, which DFT may not use (10 atoms): 12 s on 4 vCPUs (Intel Xeon).", "r²SCAN single point, 3 runs (10 atoms): from 11 s (400 k-points, light settings) to 17 s (400 k-points, spin-polarised, light settings) on 4 vCPUs (AMD EPYC), summing to 43 s.", "r²SCAN single point, 10 runs (spin-polarised): from 12 s (10 atoms, 400 k-points, light settings) to 28 s (20 atoms, 200 k-points, light settings) on 16 vCPUs (AMD EPYC), summing to 2.8 min.", "r²SCAN relaxation, 2 runs (spin-polarised): 16 s (10 atoms, 324 k-points, 6 steps) and 20 s (20 atoms, 162 k-points, 5 steps) on 16 vCPUs (AMD EPYC).", "r²SCAN single point, 2 runs (10 atoms, 400 k-points, spin-polarised, light settings): 3.1 to 3.4 min each on 4 vCPUs (AMD EPYC).", "r²SCAN single point, 2 runs (20 atoms, 200 k-points, spin-polarised, light settings): 28 to 53 s each on 16 vCPUs (AMD EPYC).", "r²SCAN relaxation, 2 runs (20 atoms, 160 k-points, spin-polarised, 7 steps): 3.2 min each on 16 vCPUs (AMD EPYC).", "r²SCAN single point with band energies, 3 runs (20 atoms, 392 k-points, spin-polarised): from 29 s (bands at 47 k-points) to 43 s (bands at 192 k-points) on 16 vCPUs (AMD EPYC), summing to 1.8 min.", "Together these used 4.0 vCPU-hours."]}}